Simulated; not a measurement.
{"series": "Zr on In's site in different crystals", "what_changes": "the host, in order of its band gap", "about": "These values are gathered from the members' own records, and the series may have further members that aren't given here. A pair of members is compared in the methods that have both. The methods disagree on it if two put it in opposite orders, each by more than any stated margin, and it's otherwise too close to tell if one is within that margin. Signs are counted likewise. A percentage is null where the mean size is within the margin. Agreement between methods doesn't show that they're right.", "quantities": [{"quantity": "the donor level, at which it stops being positive, in eV below the conduction-band bottom", "methods_and_checks": ["Each member is one guest atom in a supercell at one k-point, corrected for the cell's size, and usually by a larger cell in r²SCAN, which in narrow gaps has four. With VASP its structures were searched for in PBEsol and relaxed in r²SCAN, with rVV10 where that is named. The hybrids HSE06 and DD-RSH-CAM, in our DFT code, start mainly from those and from each other's, and r²SCAN's levels are set against HSE06's band edges, so the three aren't independent. Spin–orbit coupling is left out. Where an element has several sites, members may be on different ones. A value that isn't settled is left out, and the members' own records have further doubts. On 104 measured levels r²SCAN was 14% of the gap off on average, which passed our mark. It missed on 3d metals on a site and in Ge. On 105 measured levels HSE06 was 13% of the gap off on average, which passed our mark. It missed on 3d metals on a site, on interstitials and in Ge. On 98 measured levels DD-RSH-CAM was 16% of the gap off on average, which passed our mark. It missed on 3d metals on a site, on interstitials, in Ge, on single acceptors, on interstitial hydrogen and on 3d metals. The tests of the method as it's run here weren't blind: the calculation, and our rules for which values count, were refined after results on those cases had been seen, though nothing was fitted to them. In earlier blind tests against measurement, all three passed our mark on hydrogen and missed it on single donors, and r²SCAN passed it on 3d metals and missed it on single acceptors. A level in the gap is never negative, so the tally of signs says nothing here."], "members": [{"member": "InN (P6_3mc)", "note": "A hydrogen-like model gives it in each method.", "r²SCAN": 0.01, "HSE06": 0.0, "DD-RSH-CAM": 0.0}, {"member": "InSb (F-43m)", "note": "A hydrogen-like model gives it in each method.", "r²SCAN+rVV10": 0.0, "HSE06": 0.0, "DD-RSH-CAM": 0.0}, {"member": "InAs (F-43m)", "note": "A hydrogen-like model gives it in each method.", "r²SCAN+rVV10": 0.0, "HSE06": 0.0, "DD-RSH-CAM": 0.0}, {"member": "In3AlAs4 (P-43m)", "note": "A hydrogen-like model gives it in each method.", "r²SCAN+rVV10": 0.0, "HSE06": 0.0, "DD-RSH-CAM": 0.0}, {"member": "InP (F-43m)", "note": "It rests on a trapped carrier's orbital in r²SCAN+rVV10.", "r²SCAN+rVV10": 0.05, "HSE06": 0.05, "DD-RSH-CAM": 0.01}, {"member": "In2O3 (Ia-3)", "note": "A hydrogen-like model gives it in each method.", "r²SCAN": 0.03, "HSE06": 0.03, "DD-RSH-CAM": 0.03}, {"member": "ZnInGaO4 (R3m)", "note": "A hydrogen-like model gives it in each method.", "r²SCAN": 0.03, "HSE06": 0.03, "DD-RSH-CAM": 0.03}, {"member": "InAl3As4 (P-43m)", "note": "It rests on a trapped carrier's orbital in r²SCAN.", "r²SCAN": 0.74, "HSE06": 0.76, "DD-RSH-CAM": 0.8}, {"member": "InAlP2 (P-4m2)", "note": "It rests on a trapped carrier's orbital in r²SCAN.", "r²SCAN": 0.84, "HSE06": 0.79, "DD-RSH-CAM": 0.83}, {"member": "InAl3P4 (P-43m)", "note": "It rests on a trapped carrier's orbital in r²SCAN.", "r²SCAN": 0.76, "HSE06": 0.7, "DD-RSH-CAM": 0.75}, {"member": "InAl7N8 (Cm)", "note": "It rests on a trapped carrier's orbital in r²SCAN. It isn't settled in HSE06 and DD-RSH-CAM.", "r²SCAN": 0.35}], "agreement": {"margin": 0.05, "all methods": {"on_each_member's_sign": {"agree": 3, "disagree": 0, "too_close_to_tell": 7}, "on_each_pair's_order": {"agree": 22, "disagree": 0, "too_close_to_tell": 23}}, "DD-RSH-CAM against HSE06": {"on_each_member's_sign": {"agree": 3, "disagree": 0, "too_close_to_tell": 7}, "on_each_pair's_order": {"agree": 22, "disagree": 0, "too_close_to_tell": 23}, "mean_difference": 0.009, "mean_absolute_difference_as_percent_of_the_mean_size": 7.2, "mean_absolute_difference_in_changes_between_members_as_percent_of_their_mean_size": 8.0}, "r²SCAN against HSE06": {"on_each_member's_sign": {"agree": 3, "disagree": 0, "too_close_to_tell": 3}, "on_each_pair's_order": {"agree": 10, "disagree": 0, "too_close_to_tell": 5}, "mean_difference": 0.0167, "mean_absolute_difference_as_percent_of_the_mean_size": 6.1, "mean_absolute_difference_in_changes_between_members_as_percent_of_their_mean_size": 8.2}, "r²SCAN+rVV10 against HSE06": {"on_each_member's_sign": {"agree": 0, "disagree": 0, "too_close_to_tell": 4}, "on_each_pair's_order": {"agree": 0, "disagree": 0, "too_close_to_tell": 6}, "mean_difference": 0.0, "mean_absolute_difference_as_percent_of_the_mean_size": null, "mean_absolute_difference_in_changes_between_members_as_percent_of_their_mean_size": null}}}, {"quantity": "the acceptor level, at which it turns negative, in eV above the valence-band top", "methods_and_checks": ["Each member is one guest atom in a supercell at one k-point, corrected for the cell's size, and usually by a larger cell in r²SCAN, which in narrow gaps has four. With VASP its structures were searched for in PBEsol and relaxed in r²SCAN, with rVV10 where that is named. The hybrids HSE06 and DD-RSH-CAM, in our DFT code, start mainly from those and from each other's, and r²SCAN's levels are set against HSE06's band edges, so the three aren't independent. Spin–orbit coupling is left out. Where an element has several sites, members may be on different ones. A value that isn't settled is left out, and the members' own records have further doubts. On 104 measured levels r²SCAN was 14% of the gap off on average, which passed our mark. It missed on 3d metals on a site and in Ge. On 105 measured levels HSE06 was 13% of the gap off on average, which passed our mark. It missed on 3d metals on a site, on interstitials and in Ge. On 98 measured levels DD-RSH-CAM was 16% of the gap off on average, which passed our mark. It missed on 3d metals on a site, on interstitials, in Ge, on single acceptors, on interstitial hydrogen and on 3d metals. The tests of the method as it's run here weren't blind: the calculation, and our rules for which values count, were refined after results on those cases had been seen, though nothing was fitted to them. In earlier blind tests against measurement, all three passed our mark on hydrogen and missed it on single donors, and r²SCAN passed it on 3d metals and missed it on single acceptors. A level in the gap is never negative, so the tally of signs says nothing here."], "members": [{"member": "InN (P6_3mc)", "note": "None is counted, though there may be one, in each method."}, {"member": "InSb (F-43m)", "note": "None was found in each method."}, {"member": "InAs (F-43m)", "note": "None was found in each method."}, {"member": "In3AlAs4 (P-43m)", "note": "None was found in each method."}, {"member": "InP (F-43m)", "note": "None is counted, though there may be one, in each method."}, {"member": "In2O3 (Ia-3)", "note": "None is counted, though there may be one, in each method."}, {"member": "ZnInGaO4 (R3m)", "note": "None is counted, though there may be one, in each method."}, {"member": "InAl3As4 (P-43m)", "note": "None is counted, though there may be one, in r²SCAN and HSE06.", "DD-RSH-CAM": 2.2}, {"member": "InAlP2 (P-4m2)", "note": "None is counted, though there may be one, in r²SCAN.", "HSE06": 2.26, "DD-RSH-CAM": 2.32}, {"member": "InAl3P4 (P-43m)", "note": "None is counted, though there may be one, in each method."}, {"member": "InAl7N8 (Cm)", "note": "None is counted, though there may be one, in each method."}]}, {"quantity": "formation energy from the elements at 0 K, with the Fermi level in mid-gap, in eV", "methods_and_checks": ["The guest comes from its element at 0 K, and any atom that it replaces returns to its own, so no compound limits their chemical potentials. The Fermi level is in the middle of HSE06's gap, and each method has its own lowest charge there. The elements have r²SCAN's structures and magnetic orders in each method, but for weak moments and moves worth under 0.05 eV, and any change that r²SCAN found in a larger supercell is added in each. Unless it's noted otherwise, the r²SCAN and rev-vdW-DF2 values are VASP's, shifted by our DFT code's difference from it on single points in r²SCAN. The HSE06 value comes from the same code and supercells as its levels, with no dispersion forces. The rev-vdW-DF2 value comes from single points in VASP on r²SCAN's structures and spins, at each charge within 0.5 eV of the lowest in r²SCAN. HSE06's and rev-vdW-DF2's formation energies haven't been checked against measurements."], "members": [{"member": "InN (P6_3mc)", "note": "HSE06's value rests on elemental Zr, and a hybrid is poorly suited to a metal with partly filled d bands.", "r²SCAN": -4.87, "HSE06": -4.97, "rev-vdW-DF2": -4.71}, {"member": "InSb (F-43m)", "note": "HSE06's value rests on elemental Zr, and a hybrid is poorly suited to a metal with partly filled d bands.", "r²SCAN+rVV10": 0.4, "HSE06": 0.53, "rev-vdW-DF2": 0.45}, {"member": "InAs (F-43m)", "note": "HSE06's value rests on elemental Zr, and a hybrid is poorly suited to a metal with partly filled d bands.", "r²SCAN+rVV10": -0.62, "HSE06": -0.57, "rev-vdW-DF2": -0.54}, {"member": "In3AlAs4 (P-43m)", "note": "HSE06's value rests on elemental Zr, and a hybrid is poorly suited to a metal with partly filled d bands.", "r²SCAN+rVV10": -0.38, "HSE06": -0.36, "rev-vdW-DF2": -0.32}, {"member": "InP (F-43m)", "note": "HSE06's value rests on elemental Zr, and a hybrid is poorly suited to a metal with partly filled d bands.", "r²SCAN+rVV10": -0.67, "HSE06": -0.65, "rev-vdW-DF2": -0.59}, {"member": "In2O3 (Ia-3)", "note": "HSE06's value rests on elemental Zr, and a hybrid is poorly suited to a metal with partly filled d bands.", "r²SCAN": -6.55, "HSE06": -6.76, "rev-vdW-DF2": -6.46}, {"member": "ZnInGaO4 (R3m)", "note": "HSE06's value rests on elemental Zr, and a hybrid is poorly suited to a metal with partly filled d bands.", "r²SCAN": -5.83, "HSE06": -6.11, "rev-vdW-DF2": -5.8}, {"member": "InAl3As4 (P-43m)", "note": "HSE06's value rests on elemental Zr, and a hybrid is poorly suited to a metal with partly filled d bands.", "r²SCAN": 0.24, "HSE06": 0.3, "rev-vdW-DF2": 0.34}, {"member": "InAlP2 (P-4m2)", "note": "HSE06's value rests on elemental Zr, and a hybrid is poorly suited to a metal with partly filled d bands.", "r²SCAN": -0.23, "HSE06": -0.19, "rev-vdW-DF2": -0.14}, {"member": "InAl3P4 (P-43m)", "note": "HSE06's value rests on elemental Zr, and a hybrid is poorly suited to a metal with partly filled d bands.", "r²SCAN": -0.18, "HSE06": -0.15, "rev-vdW-DF2": -0.09}, {"member": "InAl7N8 (Cm)", "note": "HSE06's value rests on elemental Zr, and a hybrid is poorly suited to a metal with partly filled d bands.", "r²SCAN": -3.21, "HSE06": -3.26, "rev-vdW-DF2": -3.13}], "agreement": {"margin": 0.1, "all methods": {"on_each_member's_sign": {"agree": 10, "disagree": 0, "too_close_to_tell": 1}, "on_each_pair's_order": {"agree": 53, "disagree": 0, "too_close_to_tell": 2}}, "rev-vdW-DF2 against HSE06": {"on_each_member's_sign": {"agree": 10, "disagree": 0, "too_close_to_tell": 1}, "on_each_pair's_order": {"agree": 53, "disagree": 0, "too_close_to_tell": 2}, "mean_difference": 0.109, "mean_absolute_difference_as_percent_of_the_mean_size": 5.7, "mean_absolute_difference_in_changes_between_members_as_percent_of_their_mean_size": 4.7}, "r²SCAN against HSE06": {"on_each_member's_sign": {"agree": 7, "disagree": 0}, "on_each_pair's_order": {"agree": 20, "disagree": 0, "too_close_to_tell": 1}, "mean_difference": 0.0729, "mean_absolute_difference_as_percent_of_the_mean_size": 3.5, "mean_absolute_difference_in_changes_between_members_as_percent_of_their_mean_size": 4.4}, "r²SCAN+rVV10 against HSE06": {"on_each_member's_sign": {"agree": 4, "disagree": 0}, "on_each_pair's_order": {"agree": 5, "disagree": 0, "too_close_to_tell": 1}, "mean_difference": -0.055, "mean_absolute_difference_as_percent_of_the_mean_size": 10.4, "mean_absolute_difference_in_changes_between_members_as_percent_of_their_mean_size": 9.6}}}]}